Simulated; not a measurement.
{"formula": "SrZnOSe", "space_group": "P6_3mc", "property": "spin–orbit splittings at the band edges", "method": {"name": "r²SCAN with spin–orbit coupling", "program": "dft", "known_error": "In our tests on 11 semiconductors with no atom heavier than tellurium, r²SCAN's split-off energies were typically 5% under the measured ones (in Carrier and Wei, arXiv:cond-mat/0403409), while its gaps are usually too narrow, and its spin splittings have had only one test against measurement (Sakano et al., arXiv:1205.3005)."}, "notes": ["The bands, and so the gap, were made self-consistent with spin–orbit coupling, with no atom moved.", "The remaining notes are on the crystal's structure and ground state.", "The gap in r²SCAN is typically 20 to 30% too narrow, by our tests."], "structure": {"cell": {"a": 4.02, "c": 11.805}, "sites": [["Sr", "2b", "1/3", "2/3", 0], ["Zn", "2a", 0, 0, 0.2187], ["O", "2a", 0, 0, 0.0588], ["Se", "2b", "1/3", "2/3", 0.2977]], "relaxed_in": "r²SCAN", "starting_structure": "a calculated one, made by putting other elements into a structure from the Materials Project or the Crystallography Open Database and relaxing it with the learned potential PET-OMat"}, "values": {"r²SCAN_gap_without_the_coupling_eV": 2.64, "r²SCAN_gap_with_the_coupling_eV": 2.54, "valence_top_at": "Γ", "conduction_bottom_at": "Γ", "valence_spin_splitting_meV": 0, "valence_spin_splitting_coefficient_α_eV_Å": "under 0.05", "conduction_spin_splitting_meV": 1, "conduction_spin_splitting_coefficient_α_eV_Å": 0.13}, "ground_state": {"method": "r²SCAN", "program": "dft", "energy_above_hull_meV_per_atom": 0, "magnetic_order": "none"}, "notes_on_the_results": {"notes": ["Without the coupling, neither edge is a threefold level that lies clear of the other bands, so no split-off energy is given.", "Spins at the valence edge: the band's two branches lie within 1 meV of each other. Near Γ they have no splitting that is linear in k, or one with a coefficient under 0.05 eV Å.", "Spins at the conduction edge: the band's two branches lie 1.2 meV apart. The edge lies 0.005 Å⁻¹ from Γ, where time reversal makes them meet, and under 1 meV lower than the band there. Near Γ they part by 2αk, with a linear coefficient α of 0.13 eV Å across [0 0 1] and next to nothing along it. The spins circle round the point at right angles to k, in Rashba's pattern. Their component along any one axis makes up at most 50% of their squared length, with each direction of k weighted by its splitting squared."]}, "run_times": {"this_property": ["r²SCAN+SOC single point with band energies (8 atoms, 72 k-points, with a search for the band edges): 49 s on 16 vCPUs (Intel Xeon)."]}}